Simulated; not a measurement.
{"formula": "LiLuPtPb", "space_group": "F-43m", "property": "plasma frequency and Fermi velocity", "method": {"name": "r²SCAN", "program": "The DFT code and BoltzTraP2 26.3.1", "known_error": "In our tests on 28 metals, its plasma frequencies missed the measured ones by 13% in the median and were mostly too high, most of all in the magnets Fe and FeSn, at 1.7 and 2.6 times the measured."}, "caution": "Some of these results are doubtful; see the notes after them.", "values": {"plasma_frequency_eV": null, "rms_fermi_velocity_1e5_m_per_s": null, "resistivity_times_mean_free_path_1e-16_ohm_m2": null}, "structure": {"cell": {"a": 6.712}, "sites": [["Li", "4a", 0, 0, 0], ["Lu", "4c", 0.25, 0.25, 0.25], ["Pt", "4b", 0.5, 0.5, 0.5], ["Pb", "4d", 0.75, 0.75, 0.75]], "relaxed_in": "r²SCAN", "starting_structure": "a calculated one from the Open Quantum Materials Database"}, "ground_state": {"method": "r²SCAN", "program": "dft", "energy_above_hull_meV_per_atom": 52, "magnetic_order": "none"}, "notes_on_the_results": {"notes": ["BoltzTraP2 interpolated the bands from 3864 irreducible k-points. The sums over the Fermi surface are at 300 K, without spin–orbit coupling. The plasma frequency is Drude's, unscreened. All electrons are taken to have one mean free path λ, which isn't calculated. Correlations that make electrons heavier are left out. The figures below failed a check, so they are only a guide, and aren't given as values.", "The plasma frequency is 0.21 eV in all directions. The root-mean-square velocity is 3.55 × 10⁵ m/s. On their own k-mesh, these sums have 0.003 states per eV and atom at the Fermi level.", "The resistivity times λ is 4300 × 10⁻¹⁶ Ω m² in all directions. A product of over 999 isn't given as a value, since it is only rough, and the k-mesh's noise can make it far too low.", "With under 0.02 states per eV and atom at the Fermi level the sums are unsure, since the k-meshes may miss or misjudge such small pockets of carriers. The valence and conduction bands overlap by next to nothing, if at all, so the number of carriers depends strongly on the temperature.", "The remaining notes are on the crystal's structure and ground state.", "The ground state's bands, in r²SCAN, touch or overlap only slightly, and that functional can close a real gap."]}, "run_times": {"this_property": ["r²SCAN single point with band energies, 9 runs (4 atoms, 9×9×9 k-mesh): from 12 s (bands at 45 k-points) to 47 s (bands at 320 k-points) on 4 vCPUs (Intel Xeon), summing to 4.0 min.", "r²SCAN single point with band energies, 3 runs (4 atoms, 9×9×9 k-mesh): from 10 s to 18 s (both of those: bands at 1,932 k-points) on 16 vCPUs, summing to 44 s.", "BoltzTraP2, band interpolation and Boltzmann transport, 5 runs (4 atoms, 4 bands): from 8 s (45 irreducible k-points) to 31 s (1,440 irreducible k-points) on 4 vCPUs (Intel Xeon), summing to 74 s.", "BoltzTraP2, band interpolation and Boltzmann transport (4 atoms, 4 bands, 3,864 irreducible k-points): 3.0 min on 32 vCPUs (AMD EPYC).", "Together these used 2.1 vCPU-hours."]}}